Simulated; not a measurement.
{"step": "CH3CH(CH)NC(CH3)NCH(CH3)CH3* → CH3CH(CH)NC(CH3)NCH(CH2)CH3* + H*", "face": "Co(0001)", "about": "Part of a network of reactions for the thermal atomic layer deposition of Co on itself. The slab was cut from the crystal at rev-vdW-DF2's lattice (a = 2.478, c = 4.003 Å), and is 6.0 Å thick, with its lowest 50% of atoms held. It's a magnet in rev-vdW-DF2, with up to 1.7 μB on an atom, and the learned potentials that proposed its structures take no spin. In rev-vdW-DF2's tests of this slab with Cl, CO and an adatom, a finer k-mesh than the energies' moved an energy of adsorption by up to 0.02 eV (1.2%), a wider cell (where the site was the same) by 0.01 eV (0.7%), and more held layers by 0.02 eV (0.9%), where the percentages are of those energies' mean size. r²SCAN+rVV10 makes the clean slab a stronger magnet than rev-vdW-DF2 does (1.80 μB an atom against 1.67), and can stand apart on it: counted from CH₄ and H₂, it puts a C atom 0.67 eV higher, against at most 0.13 on the pure metals without spin.", "method": "Plane-wave PAW DFT in our DFT code. rev-vdW-DF2 made the structures and vibrations, from starts that learned potentials proposed, and r²SCAN+rVV10, optB88-vdW and RPBE are single points on those structures. optB88-vdW is close kin to rev-vdW-DF2, so their agreement shows little, and RPBE has no dispersion, so it binds large fragments too weakly. A star marks what is adsorbed. Each fragment is alone in its cell on a clean face, where a film that grows is crowded and rough. Energies are electronic, with no zero-point energy unless they say so. The slab is Co100, with its lowest 50 atoms held, in a cell of 1.33 nm² by 22.5 Å, with a dipole correction. Its k-mesh is 2×2 shifted for structures and 2×2 shifted for energies, which are extrapolated from a Gaussian smearing of 0.2 eV. Each energy had a search for lower electronic states. rev-vdW-DF2's also tested for a magnet, and the other methods have spin only where it found one. Wavenumbers are with the slab held still, so by the reduced mass the stretch of a bond to one of its atoms is too low, by up to about half where that atom is much the lighter. Reactants and products are each at their lowest found, and apart, from runs that aren't among those timed here. Atoms count as bonded within 1.22 times the sum of their covalent radii plus 0.1 Å, and hollows of different stacking aren't told apart.", "search": "The learned potential PET-MAD began 18 scans and 40 guesses with the bonds half made, and refined the lowest, which it also tried at 24 other places. Another learned potential climbed from 32 copies of the lowest tops. DFT tried 3 of the lowest paths, and a lower one may exist. Moves between sites and conformers are taken to be faster than the step. One calculator jumped between all these structures, which is the likely cause of any warning on its trajectory's energy.", "known_errors": ["Against 15 barriers of small molecules on Ru, Rh, Ir and NiAl, derived from measurements (three are those of functionals that match molecular beams, one of them RPBE), the mean absolute error was 0.41 eV (46% of the mean size) in rev-vdW-DF2, 0.50 (55%) in r²SCAN+rVV10, 0.35 (39%) in optB88-vdW and 0.16 (18%) in RPBE. On average rev-vdW-DF2 put the 7 from the gas 0.56 eV (77%) too low, the 5 splittings on the surface 0.29 eV (31%) too low and the 3 recombinations 0.28 eV (22%) too high. In rev-vdW-DF2, 29 differences between them of over 0.2 eV (0.87 on average) were 58% off, and 86% had the right sign. So rev-vdW-DF2 missed our pass mark (0.2 eV and 25%, with differences under 50% off and 85% right in sign). RPBE met it. Trends between faces are barely tested. No measured case had a halogen, a precursor or a large ligand, or was on Mo or a silicide.", "A random 162 steps were searched again on PET-MAD alone, about three times as hard and from another seed. In rev-vdW-DF2 its top was over 0.1 eV lower (about 14% of a typical barrier) in 24, and that much higher in 11. Only 10 of the lower ones were converged saddles that lead to the products, and those were at most 0.5 eV lower.", "As a test of the program alone, VASP made r²SCAN+rVV10 single points on the same structures for 1099 steps of smaller fragments without spin. Its barriers differed from our DFT code's by a mean 0.004 eV (0.6% of their mean size), and by at most 0.03."], "outcome": "The top is a saddle that was converged on DFT's forces, with a negative curvature along its mode. DFT relaxations from its two sides gave the structures before and after it. Those could stop at 0.05 eV/Å, so either may be a shelf and no true minimum.", "top_above_the_reactants_eV": {"rev-vdW-DF2": 0.74, "r²SCAN+rVV10": 0.92, "optB88-vdW": 0.82, "RPBE": 0.95, "range": "0.21 eV, 24% of their mean size (0.18 eV without RPBE)"}, "reaction_energy_eV": {"rev-vdW-DF2": -0.06, "r²SCAN+rVV10": -0.07, "optB88-vdW": 0.13, "RPBE": 0.39, "range": "0.46 eV, 283% of their mean size (0.20 eV without RPBE)", "signs": "differ"}, "rates": {"about": "By transition-state theory, at kT/h over the highest in free energy of the top and the two sides, with no tunnelling, diffusion or count of equivalent paths. Where two fragments meet, a constant is per site, and is to be multiplied by both coverages. The adsorbate's atoms vibrate harmonically on a rigid slab, with imaginary modes and those under 50 cm⁻¹ raised to that, which understates the entropy of what is loosely bound.", "°C": [200, 300, 400], "forward": {"rev-vdW-DF2_zero_point_change_to_the_top_eV": -0.17, "rev-vdW-DF2_prefactor_over_the_top_at_300_°C_per_s": "3.8e+12", "log10_rate_constant_per_s": {"rev-vdW-DF2": [6.5, 7.6, 8.4], "r²SCAN+rVV10": [4.6, 6.0, 7.0], "optB88-vdW": [5.6, 6.9, 7.8], "RPBE": [4.2, 5.7, 6.8], "range": [2.3, 1.9, 1.6], "range_without_RPBE": [1.9, 1.6, 1.4]}}, "backward": {"rev-vdW-DF2_zero_point_change_to_the_top_eV": -0.01, "rev-vdW-DF2_prefactor_over_the_top_at_300_°C_per_s": "2.1e+13", "log10_rate_constant_per_s": {"rev-vdW-DF2": [4.9, 6.5, 7.5], "r²SCAN+rVV10": [2.8, 4.7, 6.0], "optB88-vdW": [6.1, 7.4, 8.3], "RPBE": [7.4, 8.5, 9.3], "range": [4.6, 3.8, 3.3], "range_without_RPBE": [3.3, 2.7, 2.3]}}}, "in_rev-vdW-DF2": {"apart": {"CH3CH(CH)NC(CH3)NCH(CH3)CH3*": "C to 3 Co; N to 1 Co; N to 2 Co", "CH3CH(CH)NC(CH3)NCH(CH2)CH3*": "C to 3 Co (×2); N to 1 Co; N to 2 Co; H to 1 Co", "H*": "H to 3 Co"}, "along_the_path": {"before": {"eV_against_the_top_on_the_structures_mesh": -0.65, "parting_C22–H23_Å": 1.11, "bonded": "C to 3 Co; N to 1 Co (×2)"}, "top": {"eV_against_the_top_on_the_structures_mesh": 0.0, "parting_C22–H23_Å": 1.57, "bonded": "C to 3 Co; N to 1 Co (×2); C to 1 Co; H to 1 Co"}, "after": {"eV_against_the_top_on_the_structures_mesh": -0.64, "parting_C22–H23_Å": 2.71, "bonded": "C to 3 Co; N to 1 Co (×2); C to 2 Co; H to 3 Co; H to 1 Co"}}, "at_the_top": {"bonds_to_the_slab_Å": {"C1–Co(s)": [1.94, 1.94, 2.14], "N9–Co(s)": [1.94], "N15–Co(s)": [1.95], "C22–Co(s)": [2.13], "H23–Co(s)": [1.57]}, "own_bonds_Å": {"C1–H2": 1.14, "C1–C3": 1.53, "C3–C5": 1.54, "C3–N9": 1.48, "N9–C10": 1.34, "C10–C11": 1.51, "C10–N15": 1.35, "N15–C16": 1.47, "C16–C18": 1.53, "C16–C22": 1.52}, "bader_charge_e": -1.07, "bader_charges_e": {"C1": -0.46, "C3": 0.35, "C5": 0.02, "N9": -1.09, "C10": 0.99, "C11": 0.02, "N15": -1.08, "C16": 0.36, "C18": 0.01, "C22": -0.17}, "work_function_eV": {"clean": 5.22, "with_it": 3.95}, "d_band_centre_of_the_bonded_atoms_when_clean_eV": -1.39, "moment_of_the_cell_μB": {"clean": 165.6, "with_it": 163.1}, "largest_move_of_a_slab_atom_Å": 0.12, "wavenumbers_cm-1": "956i 56 84 105 117 132 151 176 196 219 220 233 273 302 310 369 381 425 436 454 461 515 549 562 584 645 659 721 818 829 882 916 929 955 976 999 1002 1026 1058 1082 1104 1128 1154 1203 1234 1263 1272 1286 1343 1347 1350 1370 1379 1383 1407 1423 1428 1429 1443 1456 1679 2535 2850 2867 2893 2906 2931 2955 2968 2986 3000 3004 3010 3013 3073", "structure_Å": "C1 0.00 0.00 1.38; H2 -0.85 -0.57 1.88; C3 0.83 0.62 2.51; H4 0.12 1.19 3.15; C5 1.49 -0.48 3.36; H6 2.01 -0.06 4.24; H7 2.22 -1.03 2.75; H8 0.73 -1.20 3.72; N9 1.84 1.53 1.94; C10 2.45 2.47 2.67; C11 2.13 2.65 4.14; H12 1.27 2.06 4.45; H13 1.90 3.71 4.34; H14 2.99 2.37 4.77; N15 3.33 3.29 2.06; C16 4.24 4.10 2.89; H17 3.73 4.38 3.83; C18 5.48 3.28 3.26; H19 6.05 3.00 2.35; H20 5.20 2.34 3.77; H21 6.15 3.86 3.92; C22 4.59 5.43 2.23; H23 5.70 5.01 1.19; H24 5.36 5.95 2.81; H25 3.71 6.09 2.18; Co(s) -1.46 -0.84 0.06; Co(s) 1.02 -0.88 0.00; Co(s) -0.26 1.32 -0.01; Co(s) 2.24 1.26 0.06; Co(s) 3.47 3.41 0.12; Co(s) 4.72 5.59 0.11"}}, "notes": ["Whatever has over nine atoms other than H is in a wider cell than the rest. Each energy is taken against its own cell's clean slab."], "doubts": ["Some of these results are doubtful; see the notes after them."], "notes_on_the_results": {"doubts": ["CH3CH(CH)NC(CH3)NCH(CH2)CH3* changes the cell's moment by -1.6 μB in rev-vdW-DF2, but by +1.0 in r²SCAN+rVV10, so their magnetic states may differ.", "The top changes the cell's moment by -2.5 μB in rev-vdW-DF2, but by +0.9 in r²SCAN+rVV10, so their magnetic states may differ."]}, "run_times": ["a search for a fragment's poses with the learned potential PET-MAD (125 atoms): 841 s on 16 vCPUs (Intel Xeon).", "a search for a step's saddles with the learned potential PET-MAD (125 atoms): 970 s on 16 vCPUs (AMD EPYC).", "rev-vdW-DF2 search for a saddle and its ends in our DFT code, with the learned potential PET-MAD choosing the steps, 2 runs (125 atoms): 1,819 to 2,269 s each on 16 vCPUs (AMD EPYC).", "rev-vdW-DF2 relaxation of a slab in our DFT code (100 atoms): 225 s on 16 vCPUs (AMD EPYC).", "rev-vdW-DF2 single point on a slab in our DFT code, with a search for lower electronic states, 3 runs (100 to 125 atoms): 259 to 348 s each on 16 vCPUs (AMD EPYC).", "r²SCAN+rVV10 single point on a slab in our DFT code, with a search for lower electronic states, 2 runs (100 to 125 atoms): 455 to 934 s each on 16 vCPUs (AMD EPYC, Intel Xeon).", "optB88-vdW single point on a slab in our DFT code, with a search for lower electronic states, 2 runs (100 to 125 atoms): 285 to 603 s each on 16 vCPUs (AMD EPYC, Intel Xeon).", "RPBE single point on a slab in our DFT code, with a search for lower electronic states, 2 runs (100 to 125 atoms): 281 to 284 s each on 16 vCPUs (AMD EPYC).", "searches for saddles and their ends with a learned potential, and not DFT (125 atoms): 21 s on one shared H100.", "rev-vdW-DF2 force constants of an adsorbate by finite differences in our DFT code, 5 runs (125 atoms): 1,389 to 2,872 s each on 16 vCPUs (AMD EPYC, Intel Xeon)."]}